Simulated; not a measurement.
{"formula": "HgCd3S4", "space_group": "Pmn2_1", "property": "large polarons", "method": {"name": "r²SCAN+rVV10, by Fröhlich's model and Feynman's solution of it, from the band masses, the Born charges and the vibrations at Γ, with the response to a field in r²SCAN", "program": "dft", "known_error": "In our tests on six simple semiconductors and halides, the electrons' coupling lay within 20% of the value that follows from measurements in five (listed by Devreese, arXiv:cond-mat/0004497) and was half of it in CuCl (whose measured phonon we took from memory), and holes, edges of d or f bands and compounds of Pb, Bi or Po weren't tested."}, "notes": ["Spin–orbit coupling is left out. Where an edge is made of the levels of Hg, other than s levels, it can change that carrier's mass severalfold, and the other values change with the mass.", "Masses are in electron masses, at the polar phonons' energy from each band edge, and α is the Fröhlich coupling. The model leaves out short-range forces, which can trap a carrier whatever its α.", "The remaining notes are on the crystal's structure and ground state.", "Without spin–orbit coupling, a narrow gap in r²SCAN+rVV10 of a compound of Sb, Te, Hg or Tl can be too wide as well as too narrow."], "caution": "Some of these results are doubtful; see the notes after them.", "structure": {"cell": {"a": 8.297, "b": 7.186, "c": 6.758}, "sites": [["Hg", "2a", 0, 0.1666, 0], ["Cd", "2a", 0, 0.8337, 0.4994], ["Cd", "4b", 0.2501, 0.3333, 0.4993], ["S", "2a", 0, 0.1667, 0.3787], ["S", "2a", 0, 0.8311, 0.8747], ["S", "4b", 0.2483, 0.6657, 0.3747]], "relaxed_in": "r²SCAN+rVV10", "starting_structure": "a calculated one from the Alexandria database"}, "values": {"electron_frohlich_coupling": 0.547, "electron_polaron_binding_meV": 17, "electron_polaron_mass_m_e": 0.14, "hole_frohlich_coupling": 1.37, "hole_polaron_binding_meV": 43, "hole_polaron_mass_m_e": 1.4, "mean_longitudinal_polar_phonon_meV": 31}, "ground_state": {"method": "r²SCAN+rVV10", "program": "dft", "energy_above_hull_meV_per_atom": 13, "magnetic_order": "none"}, "notes_on_the_results": {"notes": ["ε∞ is 6.06 and ε₀ is 10.6, and 1/ε∞ − 1/ε₀, as a mean over directions, is 0.0711. The longitudinal polar modes that screen most lie at about 35 meV.", "Electrons, at Γ: the conductivity mass is 0.13, and α uses ⟨√m⟩² = 0.13. Summed over the polar modes, α is 0.55, and with a mean phonon of 31 meV the length √(ħ/2mω) is 31.5 Å. The polaron is bound by 16.8 meV, and its mass is 0.14.", "Holes, at Γ: the conductivity mass is 1.0, and α uses ⟨√m⟩² = 0.79, over 2 bands. Summed over the polar modes, α is 1.37, and with a mean phonon of 31 meV the length √(ħ/2mω) is 12.6 Å. The polaron is bound by 42.7 meV, and its mass is 1.4. With the band's anisotropy, the coupling adds to the polaron's mass, to first order, as α = 1.55 would in a round band. By direction and band, the masses run from about 0.13 to 1.7 or more, so one mass stands for them only roughly.", "Each band within 0.12 eV of an edge is calculated out to 0.4 Å⁻¹ from it, and interpolated smoothly between the calculated directions. The conductivity mass is from the carriers' mean squared speed in those bands, by Boltzmann's weights. Their kT is set to two fifths of the phonons' energy, so that a parabolic band's current would be carried at that energy.", "For the coupling and the range of masses, a band is taken as a parabola in each direction, which understates α and the polaron's mass where it flattens further out. Where it doesn't reach the phonons' energy, the parabola is fitted where it comes nearest to that, and is rough. In the coupling, a split-off band counts by its Boltzmann factor at 300 K, or is left out if it's over 0.04 eV away and flat in some direction. A polaron's mass is the conductivity mass times the factor that Feynman's whole solution gives for the ellipsoid that best fits its band.", "With so narrow a calculated gap, ε∞ and a light band's mass can be far off, and the polarons' values with them."]}, "run_times": {"this_property": ["r²SCAN+rVV10 finite-difference Γ-point phonons with their ground state (16 atoms, 72 k-points): 4.5 min on 16 vCPUs (AMD EPYC).", "r²SCAN DFPT permittivity and Born charges with their ground state (16 atoms, 72 k-points, 336-point k-mesh for the density and further k-points of its own for the field's response): 2.8 min on 16 vCPUs (AMD EPYC).", "r²SCAN+rVV10 single point with band energies (16 atoms, 36 k-points, bands at 56 k-points): 17 s on 16 vCPUs (AMD EPYC).", "Together these used 2.0 vCPU-hours."]}}